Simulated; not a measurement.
{"formula": "BaAc2Mn2O7", "space_group": "I4/mmm", "property": "Bader charges", "method": {"name": "r²SCAN+U (U = 1.7 eV on Mn), with Bader's analysis of the density", "program": "our DFT code", "known_error": "In our tests on over 100 crystals, our DFT code's and VASP's mean charges of an element differed by 0.01 e in the median, and by about 0.3 e at most, in perchlorates, where our DFT code's match a calculation with all the electrons."}, "notes": ["Sites are numbered by element in the order of the structure's list, and are given only where an element's atoms differ by 0.05 e or more.", "A Bader charge is not an oxidation state: in a salt it's usually smaller, and in an alloy it also counts how the atoms share the space.", "Our own script averages the atoms' charges, and gives any maximum of the density on a bond between two like atoms of a non-metal or metalloid to those atoms.", "Electrons between the atoms, as in an electride, count as an atom's unless the density has a maximum there.", "The values leave out spin–orbit coupling.", "The remaining notes are on the crystal's structure and ground state.", "r²SCAN+U can choose the wrong magnetic order, or give one to a crystal that really has none."], "caution": "The crystal's structure or ground state is in some doubt; see the notes after the results.", "structure": {"cell": {"a": 3.973, "c": 21.353}, "sites": [["Ba", "2a", 0, 0, 0], ["Mn", "4e", 0, 0, 0.406], ["Ac", "4e", 0, 0, 0.1801], ["O", "2b", 0, 0, 0.5], ["O", "4e", 0, 0, 0.2984], ["O", "8g", 0, 0.5, 0.1015]], "relaxed_in": "r²SCAN+U (U = 1.7 eV on Mn)", "starting_structure": "a guess, made by putting other elements into another crystal's structure, and relaxing or resizing it with learned potentials"}, "values": {"mean_charges_e": {"Ba": 1.58, "Mn": 1.76, "Ac": 2.23, "O": -1.36}, "charges_of_unlike_sites_e": {"O1": -1.3, "O2": -1.45, "O3": -1.34}, "mean_basin_volumes_Å3": {"Ba": 21.1, "Mn": 7.8, "Ac": 20.8, "O": 12.9}}, "ground_state": {"method": "r²SCAN+U", "program": "our DFT code", "energy_above_hull_meV_per_atom": 1, "magnetic_order": "ferromagnetic", "kind_of_order_is_decided_in_this_method": false}, "notes_on_the_results": {"notes": ["The remaining notes are on the crystal's structure and ground state.", "The magnetic order is undecided, since the lowest states are too close to rank with confidence.", "The Mn ions lie on a symmetry axis and, by a rough count from the net moment, may have their d level partly filled, and no run started from a Jahn–Teller distortion that alternates from ion to ion. So r²SCAN+U could have missed a gap that needs such a distortion, or an order of the orbitals or charges.", "The crystal comes out as a metal with its U, which suits insulators: a U favours moments, and an order of charges or orbitals that would open a gap can be missed."]}, "run_times": {"this_property": ["Our DFT code, r²SCAN+U single point with Bader charges (12 atoms, 784 k-points, spin-polarised): 59 s on 16 vCPUs (Intel Xeon)."]}}